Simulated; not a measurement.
{"material": "amorphous W₇₅Hf₁₁Ni₈Si₆", "family": "amorphous metals", "design": {"base": "W", "second": "Ni", "second_percent": 8, "third": "Si", "third_percent": 6, "fourth": "Hf", "fourth_percent": 11}, "nominal_atomic_percent": {"Hf": 11.0, "Ni": 8.0, "Si": 6.0, "W": 75.0}, "method": "One cell of this glass, which learned potentials quenched from the melt and DFT then relaxed. One cell's values scatter about the glass's. So fast a quench leaves more disorder than a real glass has, and the composition may really crystallise or unmix. VASP then calculated the cells in r²SCAN at one k-point, without spin. A cell counts as relaxed if no force is over 0.15 eV/Å. For the moduli, our DFT code relaxed the atoms of this cell further, to a tolerance of 0.01 eV/Å, in r²SCAN at one k-point, at VASP's volume and with spin treated as in VASP. No atom moved by more than 0.04 Å. Our DFT code then relaxed the atoms again under each of six strains, at ±1%. A cell gives no moduli if an atom then moves by over 0.15 Å. One k-point is coarse for a metal, so a finer mesh could move the moduli either way. The moduli are Voigt's averages, an upper bound. Neighbours are counted within the mean of their solid-angle shells, and their means are over the atoms. The mean bond length averages each kind of bond's median. The formation energy is from the elements' crystals and molecules, whose runs had their own cutoff and k-meshes, with no correction.", "check_against_measurements": {"summary": "Against measurements on amorphous metals, this method's mean error, and its root-mean-square error in a change, were: density 3% high and 9% (31 cases); Young's modulus 9% low and 17% (58 cases, and 2 with no value). Over amorphous materials of all sorts, they were 1% high and 2% for 50 bond lengths, and 1% high and 13% for 53 coordination numbers. No formation energy or thermal conductivity was compared. Magnetisations were compared almost only for alloys rich in Fe, Co and Ni. The spins start parallel, so a dilute alloy can keep a moment here and really be no ferromagnet, as Co₄₅Y₅₅ did, with 0.12 T. Moduli for which DFT relaxed the atoms under strain, as here, weren't compared with measurements. In those that were, a learned potential proposed how the atoms shift, which relaxes them less fully, and so gives stiffer values. So this record's method is probably further below measured moduli, on average, than that comparison shows.", "properties": {"density": {"bar": "missed, with an error in a change of 9%, against a bar of 5.5% and 80% for predicting no change", "least_change_taken_as_resolved": "10%"}, "Young's modulus": {"bar": "unchecked", "least_change_taken_as_resolved": "22%"}}}, "atoms_in_the_cell": {"Hf": 11, "Ni": 8, "Si": 6, "W": 75}, "density_g_per_cm3": 16.714, "youngs_modulus_gpa": 161.498, "mean_coordination": 12.64, "mean_bond_length_angstrom": 2.871, "formation_energy_ev_per_atom": 0.233, "bulk_modulus_gpa": 241.836, "shear_modulus_gpa": 58.147, "failures": [], "structure_from_the_learned_potential": {"cubic_cell_side_angstrom": 11.766, "positions_angstrom": {"Hf": [[3.014, 2.355, 7.253], [10.452, 6.568, 9.49], [8.895, 9.451, 6.249], [3.864, 11.495, 8.683], [10.536, 3.872, 0.132], [0.666, 11.162, 8.886], [0.631, 6.415, 0.511], [6.902, 10.945, 2.186], [1.95, 2.352, 10.149], [2.813, 5.175, 2.734], [5.163, 2.989, 9.532]], "Ni": [[4.323, 11.565, 1.383], [11.759, 4.599, 2.371], [8.768, 7.397, 7.783], [1.799, 8.153, 5.826], [3.926, 0.54, 5.645], [1.757, 11.734, 10.954], [4.406, 4.42, 6.757], [4.467, 10.491, 3.795]], "Si": [[0.133, 1.762, 7.977], [11.448, 9.324, 4.825], [4.05, 0.734, 11.172], [1.468, 3.772, 0.654], [9.336, 10.061, 1.672], [6.661, 0.727, 9.861]], "W": [[7.898, 4.809, 9.515], [3.958, 7.024, 7.176], [6.994, 10.409, 8.391], [6.358, 1.585, 0.71], [11.072, 6.88, 5.988], [8.362, 0.947, 5.858], [0.044, 11.582, 3.273], [3.339, 9.737, 10.997], [0.495, 4.282, 7.527], [0.784, 8.802, 10.628], [2.445, 9.116, 8.206], [6.467, 11.072, 5.213], [10.879, 11.619, 6.193], [9.874, 8.374, 11.643], [2.549, 0.422, 3.344], [10.72, 1.118, 10.419], [3.022, 4.82, 8.697], [11.175, 10.773, 0.103], [8.148, 6.688, 5.378], [2.887, 7.124, 10.095], [9.972, 5.161, 4.004], [5.405, 5.657, 4.703], [6.0, 0.815, 7.388], [3.444, 3.063, 4.459], [5.25, 6.463, 2.041], [10.233, 2.657, 6.294], [6.675, 5.25, 7.106], [7.782, 2.846, 7.741], [1.728, 10.811, 5.992], [5.056, 1.107, 3.368], [5.79, 2.671, 5.618], [9.421, 0.945, 1.389], [7.568, 1.562, 3.458], [3.861, 7.661, 4.256], [8.233, 2.452, 10.8], [10.297, 2.189, 3.64], [9.497, 5.037, 7.026], [9.486, 8.097, 3.569], [9.297, 11.053, 3.956], [7.842, 6.239, 11.649], [0.788, 4.818, 10.082], [0.631, 6.946, 3.606], [9.915, 6.381, 1.638], [7.94, 3.82, 4.858], [2.069, 9.428, 3.652], [6.045, 4.36, 0.312], [7.641, 5.937, 2.815], [1.296, 2.601, 2.926], [1.254, 6.789, 8.018], [0.493, 4.191, 4.886], [7.621, 8.261, 9.873], [4.268, 9.731, 6.241], [11.557, 8.97, 7.479], [2.407, 5.574, 5.71], [5.193, 7.523, 11.456], [9.853, 9.862, 9.26], [5.729, 3.69, 2.861], [3.513, 4.984, 11.553], [1.929, 10.528, 1.287], [6.316, 8.101, 6.76], [0.418, 1.259, 0.995], [8.393, 11.058, 11.173], [4.989, 8.777, 9.056], [11.673, 8.885, 1.972], [6.603, 8.465, 3.976], [8.372, 3.561, 1.806], [5.857, 10.375, 11.188], [10.216, 3.349, 9.1], [3.668, 2.543, 1.244], [4.687, 9.152, 1.819], [2.712, 7.763, 1.308], [7.388, 8.429, 1.146], [5.519, 6.008, 9.388], [9.088, 0.572, 8.443], [1.026, 1.56, 5.475]]}}, "structure_relaxed_by_dft": {"cubic_cell_side_angstrom": 11.765, "positions_angstrom": {"Hf": [[3.028, 2.295, 7.263], [10.418, 6.551, 9.493], [8.853, 9.41, 6.247], [3.82, 11.451, 8.546], [10.606, 3.864, 0.127], [0.65, 11.163, 8.894], [0.626, 6.423, 0.545], [6.891, 10.934, 2.238], [1.88, 2.409, 10.138], [2.79, 5.172, 2.732], [5.147, 2.975, 9.611]], "Ni": [[4.338, 11.573, 1.353], [0.021, 4.602, 2.368], [8.739, 7.335, 7.781], [1.741, 8.142, 5.807], [3.895, 0.478, 5.678], [1.81, 0.014, 10.909], [4.31, 4.394, 6.589], [4.451, 10.464, 3.8]], "Si": [[0.141, 1.763, 7.966], [11.391, 9.317, 4.809], [4.073, 0.752, 11.109], [1.504, 3.786, 0.643], [9.382, 10.091, 1.736], [6.68, 0.747, 9.946]], "W": [[7.946, 4.774, 9.518], [3.954, 7.012, 7.178], [6.993, 10.482, 8.401], [6.372, 1.558, 0.745], [11.021, 6.87, 5.978], [8.318, 0.893, 5.919], [0.045, 11.594, 3.322], [3.362, 9.755, 10.98], [0.527, 4.319, 7.564], [0.791, 8.766, 10.631], [2.427, 9.108, 8.222], [6.396, 11.077, 5.323], [10.854, 11.561, 6.228], [9.851, 8.386, 11.68], [2.568, 0.388, 3.35], [10.725, 1.138, 10.448], [3.106, 4.796, 8.613], [11.206, 10.765, 0.125], [8.077, 6.66, 5.387], [2.922, 7.13, 10.092], [9.979, 5.188, 3.979], [5.431, 5.682, 4.645], [5.972, 0.937, 7.517], [3.432, 3.014, 4.436], [5.226, 6.47, 2.019], [10.211, 2.595, 6.292], [6.604, 5.246, 7.134], [7.818, 2.884, 7.74], [1.7, 10.777, 5.977], [5.07, 1.093, 3.406], [5.8, 2.677, 5.615], [9.449, 0.954, 1.382], [7.601, 1.541, 3.489], [3.789, 7.633, 4.212], [8.298, 2.445, 10.846], [10.308, 2.244, 3.54], [9.487, 4.983, 6.977], [9.43, 8.091, 3.519], [9.261, 11.09, 4.026], [7.837, 6.308, 11.631], [0.883, 5.008, 10.049], [0.615, 6.934, 3.635], [9.933, 6.36, 1.626], [7.943, 3.835, 4.826], [2.008, 9.399, 3.613], [6.039, 4.394, 0.311], [7.632, 5.927, 2.755], [1.317, 2.593, 2.94], [1.253, 6.813, 7.991], [0.431, 4.115, 4.906], [7.628, 8.334, 9.86], [4.162, 9.596, 6.136], [11.525, 8.977, 7.471], [2.348, 5.607, 5.667], [5.214, 7.56, 11.449], [9.843, 9.841, 9.285], [5.793, 3.659, 2.868], [3.543, 5.008, 11.557], [1.942, 10.597, 1.25], [6.313, 8.129, 6.758], [0.471, 1.282, 0.966], [8.436, 11.023, 11.215], [5.0, 8.772, 9.04], [11.716, 8.876, 1.94], [6.615, 8.431, 3.995], [8.371, 3.56, 1.761], [5.878, 10.373, 11.191], [10.293, 3.381, 9.109], [3.77, 2.571, 1.227], [4.691, 9.179, 1.827], [2.714, 7.794, 1.298], [7.382, 8.458, 1.153], [5.525, 5.933, 9.484], [9.097, 0.57, 8.506], [1.04, 1.521, 5.484]]}}, "run_times": ["tight r²SCAN relaxation in our DFT code, 6 runs (100 atoms): 39 to 85 s each on 16 vCPUs (AMD EPYC, Intel Xeon).", "r²SCAN relaxations in our DFT code at a strain of each sign, 32 runs (100 atoms): 71 to 393 s each on 16 vCPUs (AMD EPYC, Intel Xeon)."]}